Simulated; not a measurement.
{"formula": "Bi2SnTe4", "space_group": "Cmcm", "property": "Bader charges", "method": {"name": "r²SCAN+rVV10, with Bader's analysis of the density", "program": "our DFT code", "known_error": "In our tests on over 100 crystals, our DFT code's and VASP's mean charges of an element differed by 0.01 e in the median, and by about 0.3 e at most, in perchlorates, where our DFT code's match a calculation with all the electrons."}, "notes": ["Sites are numbered by element in the order of the structure's list, and are given only where an element's atoms differ by 0.05 e or more.", "A Bader charge is not an oxidation state: in a salt it's usually smaller, and in an alloy it also counts how the atoms share the space.", "Our own script averages the atoms' charges, and gives any maximum of the density on a bond between two like atoms of a non-metal or metalloid to those atoms.", "The values leave out spin–orbit coupling.", "The remaining notes are on the crystal's structure and ground state.", "Without spin–orbit coupling, the gap in r²SCAN+rVV10 of a compound of Pb, Bi or Po can be far wider than the real one, as it is in PbTe and Bi₂Te₃.", "With spin–orbit coupling a gap in r²SCAN+rVV10 is usually too narrow, so it needn't be nearer the real one than the gap without."], "values": {"mean_charges_e": {"Bi": 0.8, "Sn": 0.74, "Te": -0.59}, "charges_of_unlike_sites_e": {"Te1": -0.66, "Te2": -0.62, "Te3": -0.54}, "mean_basin_volumes_Å3": {"Bi": 26.5, "Sn": 28.2, "Te": 40.2}}, "structure": {"cell": {"a": 4.387, "b": 14.582, "c": 15.125}, "sites": [["Bi", "8f", 0, 0.358, 0.0617], ["Sn", "4c", 0, 0.0899, 0.25], ["Te", "4a", 0, 0, 0], ["Te", "4c", 0, 0.4528, 0.25], ["Te", "8f", 0, 0.2762, 0.6248]], "relaxed_in": "r²SCAN+rVV10", "starting_structure": "a calculated one from the Alexandria database"}, "ground_state": {"method": "r²SCAN+rVV10", "program": "our DFT code", "energy_above_hull_meV_per_atom": 69, "magnetic_order": "none"}, "notes_on_the_results": {"notes": ["The remaining notes are on the crystal's structure and ground state.", "The crystal lies 69 meV per atom above another structure of this formula, one from the Materials Project in space group R-3m.", "Spin–orbit coupling takes the ground state's density of states at the Fermi level from 0.00 to 0.09 per eV per atom."]}, "run_times": {"this_property": ["Our DFT code, r²SCAN+rVV10 single point with Bader charges (14 atoms, 80 k-points): 48 s on 4 vCPUs (AMD EPYC)."]}}